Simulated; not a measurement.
{"formula": "SrWO4", "space_group": "I4_1/a", "property": "point defect", "of": {"defect": "F on O's site"}, "method": {"name": "HSE06 supercell at one k-point, with the atoms held where r²SCAN left them after a search in PBEsol, and corrected for its size", "program": "VASP 6.6.1, with our DFT code for the band gap and the permittivities, and pydefect 0.10.1 for the correction", "known_error": "Twenty donors' levels were 0.13 eV from measured ones on average, but the eight deeper than 0.1 eV were 0.3 off and the worst 1.2."}, "notes": ["Charges from +1 to −1 were calculated, in a supercell of 60 atoms whose images lie 10.5 Å apart. There, at one k-point, VASP relaxed eight defect structures with PBEsol, and then, with r²SCAN, the best at each charge that the defect held. A relaxation stops, often at its first step in the second functional, once it is predicted to gain under 4 meV more in the first or 8 meV in the second, and that gain is counted. One that runs out of steps may have up to 50 meV left. The size correction (after Kumagai and Oba) uses a static permittivity of 7.6 to 9.2 by axis.", "Only the nearest neighbours are listed, so longer bonds may be left out.", "The remaining notes are on the crystal's structure and ground state.", "In a wide-gap oxide of Ti, V, Nb, Ta, Mo or W, the gap in r²SCAN is typically 0 to 15% below the measured edge of absorption, by our tests."], "caution": "Some of these results are doubtful; see the notes after them.", "structure": {"origin_choice": 2, "cell": {"a": 5.431, "c": 11.936}, "sites": [["Sr", "4a", 0, 0.25, 0.125], ["W", "4b", 0, 0.25, 0.625], ["O", "16f", 0.1411, 0.015, 0.7076]], "relaxed_in": "r²SCAN", "starting_structure": "a calculated one from the Materials Project"}, "values": {"host_band_gap_eV": 6.05, "stable_charges": [1, 0, -1], "transition_levels": [{"charges": "+1/0", "above_valence_band_eV": 4.17, "below_conduction_band_eV": 1.88}, {"charges": "0/-1", "above_valence_band_eV": 5.48, "below_conduction_band_eV": 0.57}]}, "ground_state": {"method": "r²SCAN", "program": "our DFT code", "energy_above_hull_meV_per_atom": 0, "magnetic_order": "none"}, "notes_on_the_results": {"notes": ["VASP then ran HSE06 on three of the defect's structures and on the perfect cell, with the atoms held. Those are the states that were stable in r²SCAN or might become so, and the hybrid hasn't tested any other charge. The valence-band top is the perfect cell's highest level, moved by r²SCAN's step from its k-point to the true top, and the gap of 6.0 eV is HSE06's by our DFT code. These values leave out spin–orbit coupling, which narrows the ground state's gap by 0.05 eV.", "As the Fermi level rises through the gap, the defect's charge goes from +1 to 0, then −1. (+1/0) lies 4.17 eV above the valence-band top and 1.88 eV below the conduction-band bottom. (0/−1) lies 5.48 eV above the valence-band top and 0.57 eV below the conduction-band bottom.", "Counting from the valence-band top, the study from r²SCAN's energies, in the same gap, has (+1/0) at 4.21 eV; (0/−1) at 5.45 eV.", "At a charge of +1, it has 1 W at 1.94 Å and 2 Sr at 2.59 Å, where O had 1 W at 1.79 Å and 2 Sr at 2.58 to 2.62 Å. At a charge of 0, with one unpaired electron and 83% of the atoms' spin on one W, it has 1 W at 2.02 Å and 2 Sr at 2.47 to 2.61 Å, where O had 1 W at 1.79 Å and 2 Sr at 2.58 to 2.62 Å, and lies 0.4 Å off the site. At a charge of −1, it has 1 W at 2.13 Å and 2 Sr at 2.40 to 2.58 Å, where O had 1 W at 1.79 Å and 1 Sr at 2.58 Å, and lies 0.9 Å off the site, and one O atom has moved 0.7 Å towards the defect's site.", "In the study in r²SCAN, the last electron at a charge of −1 is bound hardly more deeply, if at all, than one that traps itself in the perfect crystal, which gains 0.86 eV with its self-interaction avoided. So it may belong or pass to the host, and that charge may not be stable. In such a compound of W, HSE06's gap may be too wide as well as too narrow, and the levels' depths err with it."]}, "run_times": {"this_property": ["Our DFT code, r²SCAN single point (12 atoms, 75 k-points): 4 s on 4 vCPUs (AMD EPYC).", "Our DFT code, HSE06 single point with band energies (12 atoms, 32 k-points, bands at 1 k-point): 25 s on 16 vCPUs (AMD EPYC).", "Our DFT code, r²SCAN single point with band energies (12 atoms, 128 k-points, bands at 4 k-points): 10 s on 4 vCPUs (Intel Xeon).", "Our DFT code, r²SCAN DFPT Γ-point phonons, permittivity and Born charges with their ground state (12 atoms, 75 k-points): 3.2 min on 16 vCPUs (AMD EPYC).", "pydefect, finite-size charge corrections, 9 runs: 1 to 3 s each on 4 vCPUs (AMD EPYC), summing to 20 s.", "Its runs, timed or not, include those on the perfect crystal, and the semilocal search for the defect's structures."]}}